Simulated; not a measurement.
{"formula": "Ni3C", "space_group": "R-3c", "property": "shifts of the vibrations at Γ with pressure", "method": {"name": "harmonic modes at Γ, from force constants by perturbation theory in r²SCAN, in cells with 2% less and more volume, with the shape and atoms relaxed", "program": "The DFT code, with our own scripts for the modes and their slopes", "known_error": "In our only test on a metal, Sb, the slope was nearly twice the measured one, while in 14 insulators without moments, half of 62 measured slopes, all under 10 cm⁻¹ per GPa, were met within 0.4."}, "notes": ["A Grüneisen parameter is −d ln ν/d ln V, and a slope is that times the frequency over the bulk modulus, both at zero pressure and 0 K.", "In our tests, two codes' Grüneisen parameters differed by up to 0.15 for lines above 170 cm⁻¹, and mostly by up to 0.4 for those from 90 to 150, and none under 90 was compared. For a line near 90 cm⁻¹ that pressure softens fast, they were −5.9 and −4.4.", "In our tests on 20 non-magnetic metals in r²SCAN, 1.5 times the k-points along each axis changed the highest line's Grüneisen parameter by 3% or less in 18, and by 10 and 14% in the other two.", "The k-points can move a metal's low modes far: in our tests a denser mesh raised one by half in one metal, and made a large imaginary one real in another."], "caution": "Some of these results are doubtful; see the notes after them.", "structure": {"cell": {"a": 4.552, "c": 12.815}, "sites": [["Ni", "18e", 0.3274, 0, 0.25], ["C", "6b", 0, 0, 0]], "relaxed_in": "r²SCAN", "starting_structure": "a calculated one from the Materials Project"}, "values": {"highest_mode_slope_cm-1_per_GPa": 3.5, "highest_mode_gruneisen_parameter": 1.09, "least_gruneisen_parameter_of_modes_from_50_cm-1": -0.6, "modes": [{"frequency_cm-1": 135, "symmetry": "Eu", "allowed_in": "infrared", "gruneisen_parameter": 1.0, "slope_cm-1_per_GPa": 0.6, "kinetic_energy_and_motion": "Ni 99%"}, {"frequency_cm-1": 141, "symmetry": "Eg", "allowed_in": "Raman", "gruneisen_parameter": 2.7, "slope_cm-1_per_GPa": 1.8, "kinetic_energy_and_motion": "Ni 100%"}, {"frequency_cm-1": 164, "symmetry": "A2u", "allowed_in": "infrared", "gruneisen_parameter": -0.6, "slope_cm-1_per_GPa": -0.5, "kinetic_energy_and_motion": "Ni 90%"}, {"frequency_cm-1": 200, "symmetry": "A2g", "allowed_in": "neither Raman nor infrared", "gruneisen_parameter": 2.44, "slope_cm-1_per_GPa": 2.3, "kinetic_energy_and_motion": "Ni 100%"}, {"frequency_cm-1": 205, "symmetry": "A1u", "allowed_in": "neither Raman nor infrared", "gruneisen_parameter": 3.11, "slope_cm-1_per_GPa": 3.0, "kinetic_energy_and_motion": "Ni 96%"}, {"frequency_cm-1": 221, "symmetry": "Eu", "allowed_in": "infrared", "gruneisen_parameter": 1.18, "slope_cm-1_per_GPa": 1.2, "kinetic_energy_and_motion": "Ni 88%"}, {"frequency_cm-1": 225, "symmetry": "Eg", "allowed_in": "Raman", "gruneisen_parameter": 1.9, "slope_cm-1_per_GPa": 2.0, "kinetic_energy_and_motion": "Ni 100%"}, {"frequency_cm-1": 232, "symmetry": "A1g", "allowed_in": "Raman", "gruneisen_parameter": 2.66, "slope_cm-1_per_GPa": 2.9, "kinetic_energy_and_motion": "Ni 100%"}, {"frequency_cm-1": 248, "symmetry": "Eg", "allowed_in": "Raman", "gruneisen_parameter": 1.84, "slope_cm-1_per_GPa": 2.1, "kinetic_energy_and_motion": "Ni 100%"}, {"frequency_cm-1": 351, "symmetry": "A2g", "allowed_in": "neither Raman nor infrared", "gruneisen_parameter": 1.18, "slope_cm-1_per_GPa": 1.9, "kinetic_energy_and_motion": "Ni 100%"}, {"frequency_cm-1": 585, "symmetry": "A2u", "allowed_in": "infrared", "gruneisen_parameter": 1.41, "slope_cm-1_per_GPa": 3.8, "kinetic_energy_and_motion": "C 84%, Ni 16%; stretches Ni–C"}, {"frequency_cm-1": 613, "symmetry": "Eu", "allowed_in": "infrared", "gruneisen_parameter": 1.49, "slope_cm-1_per_GPa": 4.2, "kinetic_energy_and_motion": "C 85%, Ni 15%; stretches Ni–C"}, {"frequency_cm-1": 674, "symmetry": "A1u", "allowed_in": "neither Raman nor infrared", "gruneisen_parameter": 1.07, "slope_cm-1_per_GPa": 3.3, "kinetic_energy_and_motion": "C 96%; stretches Ni–C"}, {"frequency_cm-1": 686, "symmetry": "Eu", "allowed_in": "infrared", "gruneisen_parameter": 1.09, "slope_cm-1_per_GPa": 3.5, "kinetic_energy_and_motion": "C 96%; stretches Ni–C"}], "bulk_modulus_GPa": 216, "percent_change_of_axes_for_1_percent_of_volume": {"a": 0.33, "c": 0.34}}, "ground_state": {"method": "r²SCAN", "program": "dft", "energy_above_hull_meV_per_atom": 76, "magnetic_order": "none"}, "notes_on_the_results": {"notes": ["If it's really a metal, free electrons largely hide the infrared lines.", "A separate calculation of its harmonic spectrum, by frozen waves, found no imaginary mode at its own wavevectors."]}, "run_times": {"this_property": ["r²SCAN relaxation in a fixed cell, 5 runs (8 atoms, 11×11×11 k-mesh): from 6 s to 10 s (both of those: 3 steps) on 16 vCPUs (AMD EPYC), summing to 42 s.", "r²SCAN DFPT Γ-point phonons with their ground state, 3 runs (8 atoms, 11×11×11 k-mesh): 9.4 to 14 min each on 16 vCPUs (AMD EPYC), summing to 35 min.", "Together these used 9.5 vCPU-hours."]}}